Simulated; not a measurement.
{"material": "amorphous SiO₂/largely crystalline HfO₂ with an oxide layer of Ta, at 10.9×10¹⁴ cations/cm²", "family": "thinner and thicker dipole layers between amorphous silica and largely crystalline hafnia", "design": {"dopant": "Ta", "codopant": null, "share": 50, "cations": 12}, "added_cations_1e14_per_cm2": {"Ta": 10.88}, "method": "Learned potentials made this structure. NEP89 quenched the two films, and PET-MAD relaxed them, and then, with every mass set to 25 u, melted the middle of the stack at 5000 K, held it at 3200 K for 4.5 ps, cooled it to 1400 K in 9 ps and then to 100 K, and relaxed it. r²SCAN at 500 eV (PAW, Γ point, dipole correction) then relaxed it for up to 12 steps, towards 0.12 eV/Å. Atoms tagged 0 stayed where the potentials put them, and those tagged 2 moved as one body. The undoped stacks' and crystalline oxides' values were calculated beforehand in the DFT code, with the same PAW files. A threshold shift is the vacuum step of a blank, which is the same stack with a layer of HfO₂, less this stack's. The blank's layer has as many cations as this one. What HSE06 adds to the blank is taken from a blank with eight. No cell was tested for whether bonds still join the silica to the hafnia.", "check_against_measurements": "At this dose the method failed its check. With La, Al and Y, mean shifts from the blank were 0.37 V off, where predicting no shift gives 0.29, though the three came out in the measured order. From the stack with no layer, which wasn't the check's zero, they were 0.20 V off. The measured values were interpolated or scaled from other doses, and the other elements and quantities are unchecked at this one. Measured with Ta alone, in other stacks: about +0.1 V from a cap of unknown dose (Sato et al., VLSI Symposium 2008).", "limits": "There is no silicon channel, gate metal or fixed charge, and the layer was put at the interface by hand. The potentials have no explicit long-range electrostatics. PET-MAD's energies favour large dipoles more than r²SCAN's do, so it probably exaggerates differences between layers. The slab's free faces can set its gap. The melt's height is fixed by an assumed volume for each oxide, which the added thickness mostly repeats.", "note": "This is one small glass. Its step scatters from glass to glass by 0.6 to 1.2 V, depending on the layer, so only the mean of many is a prediction. A state's shares are as the DFT code divides it among the atoms, and another division would give other shares.", "zero_of_the_shifts": "The blank only adds HfO₂ to HfO₂, which should shift nothing, yet its vacuum step lies 0.41 ± 0.05 V from that of the stack with no layer, for an unknown cause. So the zero of these shifts is unsure by about that much, and those from the blank were mostly more negative than the measured ones. This layer's mean shift is negative from the blank and positive from the stack with no layer, so the calculation doesn't show which way it moves a threshold.", "threshold_shift_of_all_cells_V": {"mean": -0.365, "standard_error": 0.061, "cells": 128, "mean_from_the_stack_with_no_layer": 0.045}, "r2SCAN": {"vacuum_step_hafnia_less_silica_eV": -0.571, "slab_gap_eV": 3.272, "highest_filled_state_shares": {"Si": 0.0, "O": 0.95, "Hf": 0.04, "Ta": 0.0}, "lowest_empty_state_shares": {"Si": 0.02, "O": 0.37, "Hf": 0.07, "Ta": 0.54}, "threshold_shift_V": -0.778, "largest_force_left_eV_per_angstrom": 0.097, "dopants": {"Ta": {"effective_coordination_number": 4.97, "oxygen_bond_angstrom": 1.93, "share_of_its_oxygens_on_Si": 0.25, "share_of_its_oxygens_on_Hf": 0.59}}, "Si_O_Si_bridges": 41, "oxygens_on_one_Si": 14, "O_O_bonds": 0}, "structure_from_the_learned_potentials": {"cell_angstrom": [10.5, 10.5, 31.0], "elements": "Si O Si Si Si O O O O Si O O Si O O O O O Si O O Si O O Si Si O Si O Si O O O O Si O O Si O Si O O O Si Si O Si Si Si O Si O O O Si O O O O O O O O Si O O O O O Si O O O Hf Hf Hf Hf Hf Hf O Hf O Hf O O O O O Hf Hf O O O O Hf O O O Hf O O O O O Hf O O O O Hf Hf Hf Hf O O O O O O O O Hf O Hf O O O Hf O O O O Hf O O O O Hf O Hf O O Hf O O O O O O O O O O Ta Ta Ta O Ta Ta Ta O Ta Ta O Ta O O O O O O O O Ta O O O O O O O Ta O Ta O O", "tags": "111101100011101111100011001001100010010001111001001111000110010000110111121221211111212122211222211112121211212212112211112112211122112222221222111111111111111111111111111111111111111111", "positions_angstrom": [[6.35, 8.05, 11.43], [6.538, 6.6, 12.129], [1.657, 7.417, 14.699], [2.65, 7.922, 9.157], [8.864, 7.868, 6.168], [10.347, 2.1, 11.768], [2.273, 4.768, 11.749], [5.533, 2.681, 6.505], [7.373, 4.471, 5.865], [2.384, 2.802, 8.721], [8.727, 9.666, 15.2], [9.239, 3.909, 10.135], [3.864, 4.416, 11.542], [10.433, 10.126, 8.396], [3.414, 9.362, 9.197], [9.113, 1.396, 9.612], [9.68, 7.596, 9.854], [3.112, 1.537, 9.418], [8.212, 7.392, 9.212], [9.747, 3.645, 5.216], [7.304, 3.575, 8.309], [9.928, 2.061, 5.596], [2.735, 7.518, 15.934], [7.07, 9.149, 12.407], [4.35, 5.27, 8.625], [6.373, 3.944, 7.016], [1.789, 7.792, 10.558], [0.784, 9.171, 7.384], [3.167, 4.187, 8.506], [1.054, 5.187, 12.769], [0.138, 4.009, 13.371], [6.188, 0.344, 5.486], [8.029, 0.079, 7.332], [1.421, 7.861, 8.07], [10.105, 2.537, 10.264], [2.064, 2.247, 7.257], [4.922, 0.519, 7.839], [4.441, 1.29, 11.825], [10.311, 8.581, 6.247], [8.949, 4.845, 5.998], [3.718, 6.763, 8.705], [8.013, 3.234, 17.42], [6.154, 0.763, 15.597], [8.5, 4.52, 8.858], [4.15, 0.314, 9.228], [1.906, 10.106, 6.701], [2.13, 1.106, 6.124], [4.857, 1.063, 14.705], [5.07, 1.144, 6.339], [5.334, 5.141, 7.357], [5.594, 6.146, 13.387], [0.169, 6.265, 11.938], [5.142, 0.609, 10.508], [7.774, 5.859, 9.358], [7.746, 10.481, 5.726], [3.649, 1.097, 5.541], [9.071, 6.394, 5.493], [4.706, 4.966, 10.228], [3.961, 2.804, 11.585], [9.815, 1.931, 7.225], [0.899, 1.515, 5.126], [4.539, 5.066, 12.84], [9.45, 4.824, 7.555], [9.256, 0.728, 8.164], [8.181, 7.773, 7.653], [7.981, 8.925, 5.286], [2.192, 4.393, 17.072], [5.359, 1.318, 13.175], [8.751, 1.072, 5.009], [0.238, 7.634, 11.086], [7.046, 8.208, 9.989], [0.993, 2.924, 9.526], [0.582, 4.409, 20.753], [7.1, 9.14, 25.562], [6.12, 7.175, 17.924], [8.85, 6.556, 24.463], [5.348, 1.304, 24.46], [4.023, 2.656, 21.581], [5.348, 6.553, 24.464], [4.843, 7.506, 13.894], [6.402, 3.66, 18.763], [10.017, 6.514, 19.464], [10.447, 10.395, 16.202], [1.789, 9.903, 21.919], [1.847, 10.435, 25.931], [5.543, 2.306, 20.041], [0.103, 5.147, 23.984], [0.538, 9.499, 19.579], [0.099, 9.142, 25.563], [1.848, 6.554, 24.467], [0.095, 10.396, 23.979], [3.785, 2.107, 15.279], [6.483, 0.077, 18.568], [3.597, 10.392, 23.976], [0.099, 3.89, 25.565], [7.1, 2.417, 24.173], [1.846, 2.741, 25.988], [2.901, 9.367, 18.399], [10.354, 10.142, 21.664], [1.981, 2.271, 22.355], [8.59, 10.022, 20.216], [8.85, 7.991, 25.99], [5.214, 8.804, 16.955], [5.348, 10.432, 25.933], [6.757, 0.675, 20.391], [0.1, 7.673, 24.173], [7.446, 7.751, 19.341], [1.94, 10.211, 16.026], [8.847, 10.433, 25.937], [3.775, 9.967, 21.931], [8.85, 1.305, 24.462], [3.599, 9.14, 25.561], [0.103, 2.795, 21.834], [1.848, 7.994, 25.991], [5.682, 6.26, 22.321], [3.367, 0.896, 20.517], [7.101, 10.39, 23.977], [3.598, 7.666, 24.175], [8.41, 6.373, 22.259], [9.234, 1.211, 22.333], [6.917, 5.003, 20.162], [7.107, 10.071, 16.767], [0.098, 2.424, 24.17], [1.912, 0.518, 19.169], [8.832, 3.87, 22.09], [7.1, 7.667, 24.174], [8.846, 5.182, 25.934], [6.073, 7.588, 20.96], [8.084, 2.229, 19.744], [3.938, 7.991, 21.453], [5.349, 2.74, 25.987], [3.595, 5.14, 23.981], [10.256, 6.066, 21.493], [5.869, 9.525, 21.203], [7.096, 5.141, 23.979], [3.598, 2.417, 24.173], [5.347, 5.182, 25.937], [3.597, 3.889, 25.564], [8.85, 2.741, 25.99], [1.846, 1.306, 24.459], [2.164, 6.341, 19.216], [5.349, 7.992, 25.988], [7.099, 3.888, 25.562], [1.848, 5.184, 25.944], [8.647, 5.546, 15.877], [2.206, 8.261, 13.384], [8.707, 0.794, 17.157], [0.338, 8.273, 15.094], [9.662, 8.723, 17.485], [0.495, 1.123, 17.759], [4.767, 8.426, 11.445], [5.098, 1.075, 22.357], [3.57, 4.592, 21.056], [9.453, 8.452, 19.414], [3.856, 8.979, 13.046], [7.24, 4.211, 15.789], [3.328, 0.15, 12.235], [9.389, 2.144, 18.394], [9.141, 7.347, 15.827], [0.877, 5.338, 18.146], [4.443, 4.035, 18.464], [3.668, 3.159, 17.011], [3.336, 9.157, 16.639], [0.065, 1.442, 14.88], [9.654, 2.339, 13.568], [8.144, 3.123, 14.475], [4.17, 10.003, 14.711], [0.273, 1.52, 20.228], [6.57, 5.39, 17.425], [8.624, 7.478, 14.015], [4.88, 6.886, 19.494], [7.463, 7.947, 16.572], [0.25, 6.394, 16.829], [3.122, 6.333, 20.812], [10.158, 8.844, 12.048], [1.71, 6.548, 22.104], [8.716, 0.681, 13.094], [9.907, 8.182, 21.384], [5.657, 3.296, 16.45], [5.697, 3.556, 22.326], [6.321, 5.38, 14.591], [7.129, 4.681, 22.042], [3.089, 1.7, 17.94], [8.739, 9.306, 13.236], [1.573, 5.92, 14.15], [10.335, 3.774, 18.261]]}, "structure_after_r2SCAN": {"cell_angstrom": [10.5, 10.5, 31.0], "elements": "Si O Si Si Si O O O O Si O O Si O O O O O Si O O Si O O Si Si O Si O Si O O O O Si O O Si O Si O O O Si Si O Si Si Si O Si O O O Si O O O O O O O O Si O O O O O Si O O O Hf Hf Hf Hf Hf Hf O Hf O Hf O O O O O Hf Hf O O O O Hf O O O Hf O O O O O Hf O O O O Hf Hf Hf Hf O O O O O O O O Hf O Hf O O O Hf O O O O Hf O O O O Hf O Hf O O Hf O O O O O O O O O O Ta Ta Ta O Ta Ta Ta O Ta Ta O Ta O O O O O O O O Ta O O O O O O O Ta O Ta O O", "tags": "111101100011101111100011001001100010010001111001001111000110010000110111121221211111212122211222211112121211212212112211112112211122112222221222111111111111111111111111111111111111111111", "positions_angstrom": [[6.798, 8.137, 11.52], [7.048, 6.645, 12.098], [2.306, 7.466, 14.805], [2.689, 7.937, 9.132], [8.864, 7.868, 6.168], [10.477, 2.249, 11.731], [2.738, 4.9, 11.86], [5.533, 2.681, 6.505], [7.373, 4.471, 5.865], [2.384, 2.802, 8.721], [9.427, 9.673, 15.273], [9.221, 3.943, 10.125], [4.269, 4.432, 11.584], [10.433, 10.126, 8.396], [3.446, 9.384, 9.238], [9.14, 1.415, 9.614], [9.874, 7.319, 9.846], [3.136, 1.567, 9.457], [8.381, 7.368, 9.208], [9.747, 3.645, 5.216], [7.304, 3.575, 8.309], [9.928, 2.061, 5.596], [3.448, 7.556, 15.976], [7.458, 9.161, 12.615], [4.35, 5.27, 8.625], [6.373, 3.944, 7.016], [1.942, 7.697, 10.552], [0.784, 9.171, 7.384], [3.167, 4.187, 8.506], [1.511, 5.226, 12.881], [0.797, 3.929, 13.489], [6.188, 0.344, 5.486], [8.029, 0.079, 7.332], [1.421, 7.861, 8.07], [10.112, 2.594, 10.233], [2.064, 2.247, 7.257], [4.922, 0.519, 7.839], [4.795, 1.311, 11.87], [10.311, 8.581, 6.247], [8.949, 4.845, 5.998], [3.718, 6.763, 8.705], [8.742, 3.338, 17.46], [6.912, 0.8, 15.517], [8.48, 4.543, 8.851], [4.185, 0.346, 9.254], [1.906, 10.106, 6.701], [2.13, 1.106, 6.124], [5.56, 1.094, 14.7], [5.07, 1.144, 6.339], [5.334, 5.141, 7.357], [6.156, 6.124, 13.372], [0.48, 6.16, 12.033], [5.272, 0.649, 10.448], [7.751, 5.896, 9.323], [7.746, 10.481, 5.726], [3.649, 1.097, 5.541], [9.071, 6.394, 5.493], [4.888, 4.954, 10.156], [4.29, 2.817, 11.646], [9.815, 1.931, 7.225], [0.899, 1.515, 5.126], [5.137, 5.017, 12.8], [9.45, 4.824, 7.555], [9.256, 0.728, 8.164], [8.181, 7.773, 7.653], [7.981, 8.925, 5.286], [2.976, 4.484, 17.181], [5.878, 1.334, 13.104], [8.751, 1.072, 5.009], [0.426, 7.469, 11.086], [7.471, 8.374, 10.084], [0.983, 2.981, 9.474], [1.531, 4.517, 20.638], [8.063, 9.238, 25.616], [6.878, 7.284, 17.987], [9.813, 6.654, 24.517], [6.31, 1.403, 24.514], [4.959, 2.763, 21.644], [6.311, 6.652, 24.518], [5.386, 7.464, 13.902], [7.204, 3.781, 18.829], [10.812, 6.592, 19.543], [11.195, 10.448, 16.241], [2.699, 10.036, 21.848], [2.81, 10.533, 25.985], [6.445, 2.414, 20.096], [1.066, 5.246, 24.038], [1.324, 9.585, 19.609], [1.062, 9.241, 25.616], [2.811, 6.653, 24.521], [1.058, 10.495, 24.032], [4.527, 2.137, 15.342], [7.361, 0.182, 18.609], [4.559, 10.49, 24.03], [1.062, 3.989, 25.618], [8.062, 2.516, 24.226], [2.809, 2.839, 26.042], [3.677, 9.394, 18.483], [11.246, 10.22, 21.741], [2.936, 2.406, 22.394], [9.414, 10.06, 20.413], [9.813, 8.09, 26.044], [5.965, 8.92, 17.03], [6.311, 10.531, 25.987], [7.627, 0.768, 20.448], [1.062, 7.771, 24.226], [8.239, 7.838, 19.381], [2.709, 10.271, 16.103], [9.809, 10.532, 25.991], [4.696, 10.073, 21.972], [9.813, 1.403, 24.516], [4.562, 9.239, 25.615], [1.07, 2.903, 21.842], [2.811, 8.093, 26.045], [6.633, 6.346, 22.378], [4.303, 1.001, 20.548], [8.063, 10.489, 24.031], [4.561, 7.765, 24.229], [9.317, 6.511, 22.317], [10.199, 1.366, 22.399], [7.801, 5.093, 20.204], [7.866, 10.162, 16.771], [1.061, 2.523, 24.224], [2.747, 0.585, 19.286], [9.873, 4.112, 22.051], [8.062, 7.766, 24.227], [9.808, 5.281, 25.988], [6.917, 7.686, 21.015], [8.995, 2.271, 19.802], [4.82, 8.068, 21.532], [6.312, 2.839, 26.041], [4.558, 5.238, 24.035], [11.156, 6.118, 21.556], [6.707, 9.618, 21.218], [8.059, 5.24, 24.033], [4.56, 2.516, 24.227], [6.309, 5.28, 25.99], [4.56, 3.987, 25.618], [9.813, 2.84, 26.044], [2.809, 1.405, 24.513], [3.008, 6.451, 19.268], [6.312, 8.09, 26.041], [8.062, 3.987, 25.616], [2.811, 5.282, 25.997], [9.359, 5.617, 15.927], [2.769, 8.274, 13.439], [9.462, 0.924, 17.077], [1.045, 8.374, 15.255], [10.355, 8.815, 17.579], [1.251, 1.137, 17.83], [5.22, 8.511, 11.488], [6.047, 1.171, 22.392], [4.49, 4.675, 21.085], [10.261, 8.525, 19.518], [4.412, 9.014, 13.15], [7.918, 4.321, 15.826], [3.745, 0.177, 12.407], [10.163, 2.226, 18.358], [9.874, 7.418, 15.947], [1.654, 5.41, 18.302], [5.24, 4.06, 18.516], [4.415, 3.222, 17.071], [4.068, 9.197, 16.717], [0.773, 1.379, 14.824], [10.223, 2.323, 13.638], [8.799, 3.14, 14.567], [4.895, 10.021, 14.761], [1.211, 1.584, 20.318], [7.26, 5.494, 17.437], [9.342, 7.503, 14.113], [5.705, 6.922, 19.578], [8.184, 8.017, 16.626], [0.976, 6.46, 16.977], [4.001, 6.408, 20.846], [10.417, 8.764, 11.95], [2.612, 6.601, 22.165], [9.28, 0.647, 13.206], [10.848, 8.237, 21.456], [6.38, 3.367, 16.448], [6.669, 3.656, 22.368], [6.988, 5.399, 14.537], [8.079, 4.808, 22.09], [3.851, 1.75, 17.994], [9.202, 9.288, 13.311], [2.017, 6.002, 14.24], [11.112, 3.836, 18.258]]}, "run_times": ["melt and quench of 2 cells with the learned potential PET-MAD, 64 runs (186 atoms): 2,757 to 5,511 s each on 4 vCPUs (AMD EPYC, Intel Xeon).", "r²SCAN relaxation, 128 runs (186 atoms): 140 to 1,916 s each on 16 vCPUs (AMD EPYC, Intel Xeon).", "HSE06 single point, 4 runs (186 atoms): 699 to 1,373 s each on 16 vCPUs (AMD EPYC, Intel Xeon)."]}